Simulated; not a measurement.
{"formula": "Zr3Au2Al", "space_group": "Fd-3m", "property": "surface energy and work function", "of": {"face": "(1 0 0)", "terminations": ["half a plane of Zr, with 2 Au at 0.44 Å beneath it as cut", "half a plane of Zr, with 4 Zr at 0.64 Å beneath it as cut"]}, "method": {"name": "r²SCAN on a slab", "program": "dft", "known_error": "In our r²SCAN tests, work functions were 0.2 eV too low on average and up to 0.7 (37 faces of 16 crystals), and five elements' mean surface energies within 21% of measurement; compounds' are untested."}, "notes": ["The surface stress is rough: in our test on one face of a metal, it went from 0.8 to 1.9 N/m with the mesh and the thickness.", "The cut leaves half of one plane on each side, and a face that ends in a whole plane can have very different values.", "The cut breaks 15.7 Zr–Au (2.87 to 3.06 Å), 15.7 Zr–Zr (3.22 to 3.46 Å), 9.2 Zr–Al (3.09 Å), 5.2 Au–Al (2.71 Å) and 5.2 Au–Au (3.06 Å) bonds per nm², for the two new faces together.", "The slab's two sides differ, so its energy and stress are their means, and any pair of numbers is in the order of the terminations.", "The slab is bare and stoichiometric. A learned potential (PET-OMat) chose its cut and starting positions, from which r²SCAN relaxed it, with its middle held. A reconstruction may have been missed, and no other thickness was tried.", "The values leave out spin–orbit coupling."], "structure": {"origin_choice": 2, "cell": {"a": 12.363}, "sites": [["Zr", "48f", 0.4271, 0.125, 0.125], ["Au", "32e", 0.2126, 0.2126, 0.2126], ["Al", "16c", 0, 0, 0]], "relaxed_in": "r²SCAN", "starting_structure": "a calculated one from the Materials Project", "slab": {"atoms": 96, "thickness_A": 12.4, "surface_cell": {"a": 8.74, "b": 17.48, "gamma": 90.0}}}, "values": {"mean_surface_energy_J_per_m2": 1.85, "work_function_eV": [4.25, 3.62], "mean_tensile_surface_stress_averaged_over_directions_N_per_m": 1.6, "outer_atoms_move_out_from_slab_middle_A": [{"Zr": -0.41}, {"Zr": -0.18}]}, "ground_state": {"method": "r²SCAN", "program": "dft", "energy_above_hull_meV_per_atom": 70, "magnetic_order": "none"}, "notes_on_the_results": {"notes": ["Another cut of this face gives 1.86 J/m², as the mean of its two sides."]}, "run_times": {"this_property": ["The learned potential PET-OMat, first guess at the structure, which DFT may not use (24 atoms): 8 s on 4 vCPUs (Intel Xeon).", "The learned potential PET-OMat, screening and relaxations of candidate slabs, 4 runs: from 70 s (at most 112 atoms, 1 face) to 2.2 min (at most 112 atoms, 6 faces) on 16 vCPUs, summing to 6.5 min.", "r²SCAN relaxation in a fixed cell, 6 runs (cell with vacuum): from 72 s (48 atoms, 25 k-points, 7 steps) to 8.3 min (96 atoms, 15 k-points, 9 steps) on 16 vCPUs (AMD EPYC), summing to 21 min.", "r²SCAN single point, 11 runs: from 43 s (24 atoms, 490 k-points) to 4.5 min (96 atoms, 28 k-points, cell with vacuum) on 16 vCPUs (AMD EPYC), summing to 24 min.", "Together these used 14 vCPU-hours.", "These runs were for 6 cuts of its faces together."]}}